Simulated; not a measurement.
{"formula": "PbB2O3F2", "space_group": "P31m", "property": "infrared spectrum", "method": {"name": "r²SCAN, from the harmonic vibrations at Γ and the Born charges", "program": "dft", "known_error": "In our tests of r²SCAN on 200 measured infrared and Raman lines of 41 crystals, half of the frequencies were within 1.6% and nine in ten within 7%, soft ones worst, but no intensity was compared with a measurement."}, "notes": ["By symmetry, the optical modes are 4A1 + 7E, seen in both Raman and infrared spectra; and 3A2, seen in neither.", "Only a few kinds of bond are examined in naming a mode's motion, so it may also stretch others.", "The lines are at their harmonic, transverse frequencies. Stability away from Γ wasn't calculated. Intensities are areas, averaged over directions and for a mole of the formula as it's written. A relative one has the largest as 100, and is null where symmetry forbids the line. Brackets give the direction of the field that is absorbed. Only the main shares of the kinetic energy are given.", "r²SCAN can greatly overstate the polar distortion of a salt of Pb or Bi, and the frequencies and the static permittivity may then be well off.", "The values leave out spin–orbit coupling.", "The remaining notes are on the crystal's structure and ground state.", "The gap in r²SCAN is typically 20 to 30% too narrow, by our tests.", "With spin–orbit coupling a gap in r²SCAN is usually too narrow, so it needn't be nearer the real one than the gap without."], "values": {"infrared_active_lines": 11, "strongest_line_cm-1": 939, "its_intensity_km_per_mol": 2474, "total_intensity_km_per_mol": 6676, "highest_polar_longitudinal_frequency_cm-1": 1143, "lines": [{"frequency_cm-1": 101, "symmetry": "E (⊥ c)", "relative_intensity": 12, "raman_active": true, "kinetic_energy": "O 33%, Pb 33%, F 21%"}, {"frequency_cm-1": 139, "symmetry": "A1 (∥ c)", "relative_intensity": 8, "raman_active": true, "kinetic_energy": "Pb 33%, O 33%, F 26%"}, {"frequency_cm-1": 216, "symmetry": "E (⊥ c)", "relative_intensity": 0, "raman_active": true, "kinetic_energy": "F 64%, O 35%"}, {"frequency_cm-1": 326, "symmetry": "E (⊥ c)", "relative_intensity": 0, "raman_active": true, "kinetic_energy": "F 77%, O 19%"}, {"frequency_cm-1": 384, "symmetry": "A1 (∥ c)", "relative_intensity": 1, "raman_active": true, "kinetic_energy": "O 90%"}, {"frequency_cm-1": 451, "symmetry": "A2", "relative_intensity": null, "raman_active": false, "kinetic_energy": "F 84%"}, {"frequency_cm-1": 513, "symmetry": "E (⊥ c)", "relative_intensity": 0, "raman_active": true, "kinetic_energy": "O 69%, F 23%"}, {"frequency_cm-1": 701, "symmetry": "A1 (∥ c)", "relative_intensity": 0, "raman_active": true, "kinetic_energy": "O 50%, F 49%"}, {"frequency_cm-1": 735, "symmetry": "E (⊥ c)", "relative_intensity": 24, "raman_active": true, "kinetic_energy": "O 80%, B 17%"}, {"frequency_cm-1": 794, "symmetry": "A2", "relative_intensity": null, "raman_active": false, "kinetic_energy": "B 80%, F 16%", "motion": "stretches B–F"}, {"frequency_cm-1": 939, "symmetry": "E (⊥ c)", "relative_intensity": 100, "raman_active": true, "kinetic_energy": "B 58%, O 42%", "motion": "stretches B–O"}, {"frequency_cm-1": 949, "symmetry": "A1 (∥ c)", "relative_intensity": 74, "raman_active": true, "kinetic_energy": "B 83%", "motion": "stretches B–F"}, {"frequency_cm-1": 996, "symmetry": "E (⊥ c)", "relative_intensity": 49, "raman_active": true, "kinetic_energy": "B 93%", "motion": "stretches B–O"}, {"frequency_cm-1": 1007, "symmetry": "A2", "relative_intensity": null, "raman_active": false, "kinetic_energy": "O 92%", "motion": "stretches B–O"}]}, "structure": {"cell": {"a": 4.527, "c": 4.716}, "sites": [["Pb", "1a", 0, 0, 0], ["B", "2b", "1/3", "2/3", 0.4364], ["O", "3c", 0.3998, 0, 0.3381], ["F", "2b", "1/3", "2/3", 0.7451]], "relaxed_in": "r²SCAN", "starting_structure": "a calculated one from the Open Quantum Materials Database"}, "ground_state": {"method": "r²SCAN", "program": "dft", "energy_above_hull_meV_per_atom": 0, "magnetic_order": "none"}, "notes_on_the_results": {"notes": ["The Born charges, as means over directions and each element's atoms, are 3.18 for Pb, 2.62 for B, −1.93 for O and −1.31 for F. A line's dipole needn't follow from the mean Born charges, since their principal values run from −2.46 to −1.14 for O and from −1.88 to −1.03 for F."]}, "run_times": {"this_property": ["r²SCAN DFPT Γ-point phonons, permittivity and Born charges with their ground state (8 atoms, 5×5×5 k-mesh, further k-points of its own for the field's response): 14 s on 16 vCPUs (AMD EPYC)."]}}